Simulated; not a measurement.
{"formula": "MnCo3Zn", "space_group": "Cmcm", "property": "magnetic moments under pressure", "method": {"name": "r²SCAN, from cells of slightly less and more volume with the shape and atoms relaxed, at 0 K", "program": "dft", "known_error": "In our tests of r²SCAN on three strongly magnetic metals, the net moment's fall with pressure was within 12% of the measured one in two of them, but three times too small in YFe₂, and in 29 crystals whose d ln m/d ln V was 1 or more, another meta-GGA found no magnetic order in half, and typically differed by a factor of two in the rest."}, "notes": ["The remaining notes are on the crystal's structure and ground state.", "r²SCAN puts the magnetic metals Cr, Fe and Co too low in energy beside many of their compounds, so one that has been made can seem unstable, most of all where that element is among its competing phases.", "r²SCAN can give a metal moments that are too large, or that the real one lacks, and can choose the wrong order."], "structure": {"cell": {"a": 4.014, "b": 14.516, "c": 4.008}, "sites": [["Mn", "4c", 0, 0.1529, 0.25], ["Co", "4c", 0, 0.5422, 0.25], ["Co", "4c", 0, 0.7496, 0.25], ["Co", "4c", 0, 0.9572, 0.25], ["Zn", "4c", 0, 0.3501, 0.25]], "relaxed_in": "r²SCAN", "starting_structure": "a calculated one from the Alexandria database"}, "values": {"log_moment_slope_with_log_volume": 0.63, "hydrostatic_bulk_modulus_GPa": 160}, "ground_state": {"method": "r²SCAN", "program": "dft", "energy_above_hull_meV_per_atom": 68, "magnetic_order": "ferromagnetic"}, "notes_on_the_results": {"notes": ["With 2% less and more volume (steps of 0.02 in ln V), and the shape and atoms relaxed, in the same magnetic order, the pressure changes by +3.35 and −3.06 GPa, which is a bulk modulus of 160 GPa. Each 1% of volume changes a by 0.33%, b by 0.35% and c by 0.32%.", "The integral of the spin density's size, which is 1.85 μB per atom, changes by −1.30% when squeezed and by +1.21% when stretched, so d ln m/d ln V is 0.63. The net moment changes by −0.097 and +0.088 μB per formula unit."]}, "run_times": {"this_property": ["r²SCAN relaxation in a fixed cell, 8 runs (10 atoms, 792 k-points, spin-polarised): from 21 s to 1.7 min (both of those: 3 steps) on 16 vCPUs, summing to 6.4 min."]}}